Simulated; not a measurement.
{"reaction": "[Ga(H₂O)₆]³⁺ + C₇H₆N₂ ⇌ [Ga(C₇H₆N₂)(H₂O)₅]³⁺ + H₂O", "what": "Binding of C₇H₆N₂, to give Ga(III) with 1 × benzimidazole, at a net charge of +3", "ligand": {"name": "benzimidazole", "as_a_neutral_molecule": "C₇H₆N₂", "SMILES_without_its_movable_protons,_and_with_its_donors_numbered": "c12ccccc1[n-:1]c[n:2]2"}, "about": "An equilibrium in water at 25 °C and infinite dilution, of the sort that decides what wet etches, cleans and polishes dissolve and keep in solution. A complex here has one central atom, and is given in its lowest form found, with whatever number of bound waters that has. Ions and ligands are crossed to fill series, so many of these species would really precipitate, polymerise or react further, or form too slowly to be seen, and none of that is considered.", "series": ["Binding of C₇H₆N₂, to give M(III) with 1 × benzimidazole, at a net charge of +3", "Binding of L, with a charge of 0, to give Ga(III) with 1 × L, at a net charge of +3", "Binding of C₇H₆N₂, to give Ga(III) with n × benzimidazole, at a net charge of +3"], "method": {"solvent": "There are two models of the water, both inside a continuum. The fuller one gives each solute 12 explicit outer waters, beyond any that are bound to its centre. The other has no outer waters. The continuum has no hydrogen bonds, and hydrates small or highly charged ions too weakly, so without outer waters a reaction that neutralises charge is often too favourable by many powers of ten.", "structures": "The learned potential OrbMol-v2, with a cheap continuum and corrections from DFT, searched the number of bound waters, the donors, the protons' places, the shape and the conformation. The lowest forms were then relaxed in B3LYP-D4 by PySCF, in C-PCM water with SMD's radii, with def2-SVP on H to F, def2-TZVP on heavier atoms (less the main groups' f functions), and diffuse functions on N, chalcogens and halogens. They were ranked by their free energy in ωB97M-V, the main method, less 8 kJ/mol for each bound water, which is our estimate of its gain from outer waters. The lowest was given outer waters, as were any close second and any likely form with one or two more bound waters, which may last only among outer ones. The lowest of those was then taken, by that method and the potential's vibrations, or by DFT's own where those were in doubt. It's used in every method. The model with no outer waters uses the form from which that cluster was begun, which needn't be its own lowest. Except under its clusters, a species is described below as it is with no outer waters.", "outer_waters": "The learned potential searched about 250 arrangements of the outer waters on that form, and B3LYP-D4 relaxed the whole of the likeliest cluster in which the solute keeps its protons and ligands. Its vibrations are from one-sided differences of DFT's forces, less the potential's estimate of their anharmonic error. A solute X has the chemical potential of X(H₂O)₁₂, less that of (H₂O)₁₂ at a twelfth of the liquid's concentration. One minimum so stands for the liquid's many arrangements. Bound waters may come off as it relaxes, which leaves more than 12 outer ones, and those further ones are subtracted at water's own chemical potential. The solute's conformation isn't searched again among the waters, so it may keep an inner hydrogen bond that they would really open. A free ligand, or an ion with only water's ligands, usually has the mean of two or three independent searches. Any CCSD(T) value with outer waters is ωB97M-V's, plus what CCSD(T) changes in the reaction without them, in which each proton is for this counted as H₃O⁺ less H₂O. There is none if a species has another form among the waters.", "free_energies": "All methods share the terms for nuclear motion: a rigid rotor with B3LYP-D4's unscaled harmonic vibrations, from differences of its forces, with Grimme's free-rotor entropy for modes under about 100 cm⁻¹. Small imaginary wavenumbers, which waters' nearly free turns often give, count as real. The terms include the spin's multiplicity and the symmetry number, which for a complex and its clusters is that of its donors on the nearest ideal polyhedron, halved if it's chiral and its ligand isn't. A linear complex has the whole molecule's, if that is larger. Other forms, conformers and orbital degeneracy aren't counted. Solutes are at 1 mol/L, and water is the pure liquid.", "energies": "Final energies are single points by PySCF, in the def2-TZVPD basis with density fitting, in SMD's continuum of water at 25 °C, with SMD18's radii for Br and I and at least 2 Å for each metal. Elements past Kr have def2's scalar-relativistic core potentials, and there is no other relativity, no spin–orbit coupling and no counterpoise correction. The second continuum is C-PCM, with 1.2 times the van der Waals radii (1.32 Å for H, and at least 2.4 Å for metals) and no surface tensions. The values in a vacuum are on the same structures. There most ions with two or more negative charges don't bind their last electrons, which only the basis holds in.", "water": "With outer waters, a water molecule's chemical potential is the step from (H₂O)₁₂ to (H₂O)₁₃, by the means of about 16 searches of each. Without them, it's that of one molecule in the continuum, at 55.34 mol/L.", "properties": "Charges, spins and Wiberg's bond orders are of ωB97M-V's orbitals in SMD, in intrinsic atomic orbitals that are built on the free atoms' Hartree–Fock orbitals. The frontier levels are that calculation's too, where the lowest empty one is often a diffuse state, and the dipole is about the centre of mass.", "tests": "Of 464 species that were searched again with twice the starts, 13 came out over 14 kJ/mol lower with outer waters, which is 2.5 powers of ten in a constant, and 13 as much higher. The largest fall was 25 kJ/mol. Of 925 searches of outer waters on ions that had several, 1 ended over 25 kJ/mol above their middle one, or the lower of two. Such a stray is left out, but wouldn't be noticed in a complex with a ligand, which nearly always has only one. In 189 reactions with no outer waters, ωB97M-V/def2-QZVPPD was 2.9 kJ/mol from the main method on average (4.2% of their free energies' mean size). In 189 reactions with no outer waters, ωB97M-V by Psi4 was 0.9 kJ/mol from the main method on average (1.3% of their free energies' mean size).", "runs": "The runs below include those on rival forms, whose warnings needn't apply to the forms that are used."}, "results": [{"model": "with 12 outer waters", "equation": "[Ga(H₂O)₆]³⁺ + C₇H₆N₂ ⇌ [Ga(C₇H₆N₂)(H₂O)₅]³⁺ + H₂O", "known_error": "Against 553 binding constants that were measured, or follow from measured constants, ωB97M-V's values with 12 outer waters were 2.5 powers of ten off on average (50% of their mean size), with a mean error of +1.8. The other methods' average misses were: PBE0-D3(BJ) 3.3, r²SCAN-D4 2.9, CCSD(T) 2.5 (on 131). Between like-charged cases that differ only in the ion or the ligand, the 2741 changes were off by 67% of their measured mean size, and 92% of the 1754 of a power of ten or more had the right sign. Within one oxidation state, the 2708 changes were off by 67% of their measured mean size, and 92% of the 1736 of a power of ten or more had the right sign. The check of ωB97M-V, whose marks were 2 powers of ten, 50% and 85%, was missed. For the 270 with a ligand that we class, like this one, as binding by one donor, the mean error was +0.3, with a standard deviation of 1.9. For the 7 with this ion, the mean error was +3.3, with a standard deviation of 3.2. Too few have this case's charges or this ligand to give an error for those.", "scatter": "Independent searches of one solute's outer waters scatter by about 6 kJ/mol, which here is a standard deviation of about 1.3 in the value.", "log₁₀ K of binding": {"ωB97M-V": 2.8, "PBE0-D3(BJ)": 2.7, "r²SCAN-D4": 2.3}, "agreement": "The 3 methods agree in sign, and span 0.5, or 18% of ωB97M-V's value. They share the structures and the model of the water, whose errors aren't in that spread."}, {"model": "with no outer waters", "equation": "[Ga(H₂O)₆]³⁺ + C₇H₆N₂ ⇌ [Ga(C₇H₆N₂)(H₂O)₅]³⁺ + H₂O", "known_error": "Against 553 binding constants that were measured, or follow from measured constants, ωB97M-V's values with no outer waters were 9.3 powers of ten off on average (185% of their mean size), with a mean error of +9.3. The other methods' average misses were: PBE0-D3(BJ) 10.0, r²SCAN-D4 10.1, LC-ωPBE-D3(BJ) 10.4, CCSD(T) 9.1 (on 188). Between like-charged cases that differ only in the ion or the ligand, the 2741 changes were off by 121% of their measured mean size, and 93% of the 1754 of a power of ten or more had the right sign. Within one oxidation state, the 2708 changes were off by 120% of their measured mean size, and 93% of the 1736 of a power of ten or more had the right sign. The check of ωB97M-V, whose marks were 2 powers of ten, 50% and 85%, was missed. For the 270 with a ligand that we class, like this one, as binding by one donor, the mean error was +6.9, with a standard deviation of 5.1. For the 7 with this ion, the mean error was +16.2, with a standard deviation of 8.6. Too few have this case's charges or this ligand to give an error for those.", "log₁₀ K of binding": {"ωB97M-V": 5.3, "PBE0-D3(BJ)": 5.7, "r²SCAN-D4": 4.8, "LC-ωPBE-D3(BJ)": 6.6}, "agreement": "The 4 methods agree in sign, and span 1.8, or 34% of ωB97M-V's value. They share the structures and the model of the water, whose errors aren't in that spread.", "in_another_continuum": {"ωB97M-V in C-PCM": 7.5}}], "free_energy's_parts_kJ_per_mol": {"ωB97M-V energy in a vacuum": -283.6, "ωB97M-V SMD solvation": 234.7, "B3LYP-D4 nuclear motion, with spin and symmetry": 18.9, "total with no outer waters": -30.0, "ωB97M-V change to the model with outer waters": 13.8, "total with 12 outer waters": -16.2}, "species": [{"species": "[Ga(H₂O)₆]³⁺", "spin": "singlet", "coordination_number": 6, "shape": "octahedral", "bonds_to_the_centre": [{"donor": "H₂O", "B3LYP-D4_lengths_Å": [1.991, 1.992, 1.993, 1.997, 1.997, 1.997], "ωB97M-V_bond_orders": [0.4, 0.4, 0.4, 0.41, 0.41, 0.41]}], "ωB97M-V_charges_e": {"Ga": 1.45, "H₂O, on average": 0.26}, "most_positive_proton": {"on": "O", "ωB97M-V_charge_e": 0.459, "B3LYP-D4_bond_length_Å": 0.974}, "ωB97M-V_levels_eV": {"highest filled": -13.334, "lowest empty": 0.024}, "ωB97M-V_dipole_D": 5.44, "ωB97M-V_SMD_solvation_energy_kJ_per_mol": -2002.0, "B3LYP-D4_zero_point_energy_kJ_per_mol": 399.4, "symmetry_number": 24, "searched": {"relaxations by the learned potential": 264, "constitutions ranked by DFT": 7, "forms that DFT began to relax": 4}, "its_clusters_with_outer_waters": [{"hydrogen_bonds_given_to_the_outer_waters": 12, "hydrogen_bonds_taken_from_them": 1, "ωB97M-V_charge_on_them_e": 1.03, "B3LYP-D4_bonds_to_the_centre_Å": {"H₂O": [1.981, 1.985, 1.989, 1.994, 2.031, 2.034]}, "ωB97M-V_chemical_potential_less_that_with_no_outer_waters_kJ_per_mol": -91.6}, {"hydrogen_bonds_given_to_the_outer_waters": 12, "hydrogen_bonds_taken_from_them": 2, "ωB97M-V_charge_on_them_e": 1.04, "B3LYP-D4_bonds_to_the_centre_Å": {"H₂O": [1.981, 1.982, 1.991, 1.997, 2.013, 2.026]}, "ωB97M-V_chemical_potential_less_that_with_no_outer_waters_kJ_per_mol": -92.7}, {"hydrogen_bonds_given_to_the_outer_waters": 12, "hydrogen_bonds_taken_from_them": 1, "ωB97M-V_charge_on_them_e": 1.04, "B3LYP-D4_bonds_to_the_centre_Å": {"H₂O": [1.988, 1.988, 1.991, 1.993, 2.008, 2.031]}, "ωB97M-V_chemical_potential_less_that_with_no_outer_waters_kJ_per_mol": -103.5}]}, {"species": "C₇H₆N₂", "spin": "singlet", "the_ligands'_movable_protons_are_on": {"ring N": 1}, "most_positive_proton": {"on": "N", "ωB97M-V_charge_e": 0.364, "B3LYP-D4_bond_length_Å": 1.017}, "ωB97M-V_most_negative_donor's_charge_e": -0.49, "ωB97M-V_levels_eV": {"highest filled": -8.645, "lowest empty": 1.216}, "ωB97M-V_dipole_D": 5.38, "ωB97M-V_SMD_solvation_energy_kJ_per_mol": -44.0, "B3LYP-D4_zero_point_energy_kJ_per_mol": 311.4, "symmetry_number": 1, "searched": {"relaxations by the learned potential": 132, "constitutions ranked by DFT": 1, "forms that DFT began to relax": 1}, "its_clusters_with_outer_waters": [{"hydrogen_bonds_given_to_the_outer_waters": 1, "hydrogen_bonds_taken_from_them": 2, "ωB97M-V_charge_on_them_e": -0.07, "ωB97M-V_chemical_potential_less_that_with_no_outer_waters_kJ_per_mol": 14.3}, {"hydrogen_bonds_given_to_the_outer_waters": 1, "hydrogen_bonds_taken_from_them": 1, "ωB97M-V_charge_on_them_e": -0.07, "ωB97M-V_chemical_potential_less_that_with_no_outer_waters_kJ_per_mol": 15.7}, {"hydrogen_bonds_given_to_the_outer_waters": 1, "hydrogen_bonds_taken_from_them": 2, "ωB97M-V_charge_on_them_e": -0.07, "ωB97M-V_chemical_potential_less_that_with_no_outer_waters_kJ_per_mol": 17.4}]}, {"species": "[Ga(C₇H₆N₂)(H₂O)₅]³⁺", "spin": "singlet", "coordination_number": 6, "shape": "octahedral", "opposite_each_other": ["H₂O and H₂O", "H₂O and H₂O", "H₂O and ring N of C₇H₆N₂"], "bonds_to_the_centre": [{"donor": "ring N of C₇H₆N₂", "B3LYP-D4_lengths_Å": [1.979], "ωB97M-V_bond_orders": [0.51]}, {"donor": "H₂O", "B3LYP-D4_lengths_Å": [2.016, 2.017, 2.021, 2.022, 2.033], "ωB97M-V_bond_orders": [0.39, 0.4, 0.39, 0.38, 0.38]}], "ωB97M-V_charges_e": {"Ga": 1.38, "C₇H₆N₂": 0.38, "H₂O, on average": 0.25}, "the_ligands'_movable_protons_are_on": {"ring N": 1}, "most_positive_proton": {"on": "O", "ωB97M-V_charge_e": 0.456, "B3LYP-D4_bond_length_Å": 0.974}, "ωB97M-V_levels_eV": {"highest filled": -9.303, "lowest empty": 0.178}, "ωB97M-V_dipole_D": 20.06, "ωB97M-V_SMD_solvation_energy_kJ_per_mol": -1780.5, "B3LYP-D4_zero_point_energy_kJ_per_mol": 651.6, "symmetry_number": 4, "searched": {"relaxations by the learned potential": 176, "constitutions ranked by DFT": 5, "forms that DFT began to relax": 7}, "B3LYP-D4_harmonic_wavenumbers_cm⁻¹": "32 46 62 86 105 115 138 144 153 160 171 178 186 199 218 225 229 246 255 303 331 352 384 404 421 447 456 459 474 488 490 508 562 588 610 649 666 721 738 743 756 766 777 795 800 893 898 917 984 1013 1026 1038 1127 1147 1165 1219 1273 1305 1335 1408 1451 1497 1528 1556 1585 1595 1599 1603 1618 1649 1681 3191 3202 3215 3233 3289 3584 3707 3711 3712 3714 3719 3782 3784 3785 3786 3789", "B3LYP-D4_atoms_Å": "Ga 0.000 0.000 0.000; C 0.455 -1.660 -3.850; C 1.107 -2.480 -4.775; C 2.201 -3.202 -4.305; C 2.621 -3.108 -2.960; C 1.969 -2.288 -2.043; C 0.869 -1.553 -2.506; N 0.002 -0.658 -1.867; C -0.882 -0.259 -2.782; N -0.647 -0.828 -3.969; H 0.769 -2.547 -5.811; H 2.744 -3.857 -4.990; H 3.482 -3.695 -2.630; H 2.299 -2.228 -1.006; H -1.696 0.440 -2.602; O -2.021 0.029 0.057; O -0.073 0.726 1.898; O -0.080 1.930 -0.593; O -0.031 -1.850 0.802; O 2.009 0.127 0.118; H 0.491 2.199 -1.335; H 0.731 0.626 2.438; H -2.446 -0.701 0.541; H 0.321 -2.610 0.306; H 2.456 -0.543 0.666; H -0.820 0.434 2.450; H 2.373 0.992 0.376; H -1.198 -0.665 -4.812; H 0.284 -1.941 1.719; H -2.448 0.852 0.354; H 0.025 2.603 0.103", "its_clusters_with_outer_waters": [{"hydrogen_bonds_given_to_the_outer_waters": 10, "hydrogen_bonds_taken_from_them": 1, "ωB97M-V_charge_on_them_e": 0.88, "B3LYP-D4_bonds_to_the_centre_Å": {"ring N of C₇H₆N₂": [2.023], "H₂O": [2.004, 2.005, 2.009, 2.016, 2.032]}, "ωB97M-V_chemical_potential_less_that_with_no_outer_waters_kJ_per_mol": -75.3}], "the_first_cluster's_B3LYP-D4_atoms_Å": "Ga 0.000 0.000 0.000; C 0.371 -1.719 -3.885; C 1.021 -2.522 -4.827; C 2.169 -3.182 -4.396; C 2.642 -3.046 -3.071; C 1.991 -2.244 -2.137; C 0.838 -1.567 -2.562; N -0.043 -0.716 -1.891; C -0.984 -0.379 -2.765; N -0.778 -0.950 -3.962; H 0.642 -2.624 -5.845; H 2.714 -3.822 -5.094; H 3.542 -3.588 -2.772; H 2.358 -2.157 -1.117; H -1.824 0.279 -2.555; O -1.989 -0.218 0.128; O 0.092 0.718 1.868; O -0.362 1.863 -0.661; O 0.300 -1.865 0.749; O 1.988 0.299 -0.155; H 0.434 2.417 -0.919; H 0.975 0.667 2.340; H -2.337 -1.136 0.301; H -0.003 -2.610 0.149; H 2.500 -0.390 0.358; H -0.618 0.495 2.526; H 2.329 1.165 0.183; H -1.376 -0.828 -4.779; H -0.199 -2.017 1.601; H -2.516 0.404 0.702; H -0.875 2.436 -0.034; O 3.067 2.491 1.089; H 4.028 2.528 0.964; H 2.929 1.958 1.910; O 2.479 0.629 2.993; H 2.562 0.587 3.977; H 2.850 -0.202 2.629; O -3.357 1.451 1.701; H -4.305 1.586 1.548; H -2.908 2.307 1.498; O -2.864 -2.685 0.700; H -3.813 -2.843 0.816; H -2.457 -2.726 1.598; O 2.714 0.600 5.723; H 2.534 -0.264 6.128; H 2.085 1.203 6.150; O 3.041 -1.582 1.397; H 3.724 -2.162 0.979; H 2.185 -2.043 1.300; O -1.910 0.174 3.590; H -2.601 0.647 3.067; H -1.885 0.591 4.464; O -1.724 3.516 1.016; H -2.065 4.313 0.579; H -1.174 3.840 1.747; O -0.793 -3.792 -0.718; H -0.572 -4.694 -0.440; H -1.669 -3.601 -0.311; O 4.959 -3.082 0.161; H 4.687 -3.265 -0.753; H 5.113 -3.957 0.550; O -1.258 -2.356 2.871; H -1.526 -1.498 3.281; H -0.994 -2.943 3.595; O 1.665 3.489 -1.139; H 2.220 3.274 -1.904; H 2.217 3.277 -0.356"}], "run_times": ["a search by a learned potential (OrbMol-v2, with a cheap continuum), with single points by B3LYP-D4 in C-PCM water in PySCF, 3 runs (3 to 22 atoms): 18 to 231 s each on 8 vCPUs (AMD EPYC).", "relaxation of the likeliest forms by B3LYP-D4 in C-PCM water, in PySCF (19 atoms): 287 s on 8 vCPUs (AMD EPYC).", "a search by a learned potential (OrbMol-v2, with a cheap continuum), with single points and forces by B3LYP-D4 in C-PCM water in PySCF, 2 runs (22 to 31 atoms): 124 to 1,026 s each on 8 vCPUs (AMD EPYC, Intel Xeon).", "relaxation of the likeliest forms by B3LYP-D4 in C-PCM water, in PySCF, 2 runs (3 to 15 atoms): 17 to 69 s each on 4 vCPUs (AMD EPYC).", "vibrations by B3LYP-D4 in C-PCM water, in PySCF, 2 runs (3 to 15 atoms): 5 to 430 s each on 4 vCPUs (AMD EPYC).", "def2-TZVPD single points in PySCF, in four functionals in SMD water, and in ωB97M-V also in C-PCM and a vacuum, 5 runs (3 to 19 atoms): 11 to 355 s each on 4 vCPUs (AMD EPYC, Intel Xeon).", "vibrations by B3LYP-D4 in C-PCM water, in PySCF, 2 runs (19 to 31 atoms): 291 to 1,764 s each on 16 vCPUs (Intel Xeon).", "a search of outer waters by a learned potential (OrbMol-v2, with a cheap continuum), 7 runs (51 to 67 atoms): 715 to 1,721 s each on 32 vCPUs (AMD EPYC, Intel Xeon).", "relaxation with outer waters by B3LYP-D4 in C-PCM water, in PySCF, 6 runs (51 to 55 atoms): 715 to 1,182 s each on 16 vCPUs (AMD EPYC, Intel Xeon).", "vibrations with outer waters by B3LYP-D4 in C-PCM water, in PySCF, 16 runs (51 to 67 atoms): 1,119 to 3,645 s each on 32 vCPUs (AMD EPYC, Intel Xeon).", "def2-TZVPD single points in PySCF, in three functionals in SMD water, 6 runs (51 to 55 atoms): 798 to 1,097 s each on 16 vCPUs (AMD EPYC, Intel Xeon).", "relaxation of the likeliest forms by B3LYP-D4 in C-PCM water, in PySCF (31 atoms): 741 s on 16 vCPUs (AMD EPYC).", "def2-TZVPD single points in PySCF, in four functionals in SMD water, and in ωB97M-V also in C-PCM and a vacuum, 3 runs (31 atoms): 986 to 1,065 s each on 8 vCPUs (AMD EPYC).", "relaxation with outer waters by B3LYP-D4 in C-PCM water, in PySCF (67 atoms): 1,219 s on 32 vCPUs (AMD EPYC).", "def2-TZVPD single points in PySCF, in three functionals in SMD water (67 atoms): 1,415 s on 32 vCPUs (AMD EPYC)."]}